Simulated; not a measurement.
{"fragment": "Al(CH3)2", "formula": "AlC2H6", "face": "RuAl(100)", "about": "Part of a network of reactions for the thermal atomic layer deposition of RuAl on itself. The slab was cut from the crystal at rev-vdW-DF2's lattice (a = 2.993 Å), and is 8.8 Å thick, with its lowest 57% of atoms held and Al outermost. In rev-vdW-DF2 it had the lowest surface energy of 8 endings of 5 low-index faces that aren't polar, each in its smallest cell, at chemical potentials midway between those of the film's equilibria with its two neighbouring solids. In rev-vdW-DF2's tests of this slab with Cl, CO and an adatom, a finer k-mesh than the energies' moved an energy of adsorption by up to 0.02 eV (0.9%), a wider cell (where the site was the same) by 0.02 eV (0.9%), and more held layers by 0.02 eV (1.2%), where the percentages are of those energies' mean size.", "method": "Plane-wave PAW DFT. rev-vdW-DF2 made the structures and vibrations, from starts that learned potentials proposed, and r²SCAN+rVV10, optB88-vdW and RPBE are single points on those structures. optB88-vdW is close kin to rev-vdW-DF2, so their agreement shows little, and RPBE has no dispersion, so it binds large fragments too weakly. A star marks what is adsorbed. Each fragment is alone in its cell on a clean face, where a film that grows is crowded and rough. Energies are electronic, with no zero-point energy unless they say so. The slab is Al48Ru36, with its lowest 48 atoms held, in a cell of 1.07 nm² by 25 Å, with a dipole correction. Its k-mesh is 2×2 shifted for structures and 3×3 for energies, which are extrapolated from a Gaussian smearing of 0.2 eV. Each energy had a search for lower electronic states. rev-vdW-DF2's also tested for a magnet, and the other methods have spin only where it found one. Free molecules and solids were relaxed in rev-vdW-DF2 too, in cells and meshes of their own, and each method has one cutoff for them and the slab. Atoms count as bonded within 1.22 times the sum of their covalent radii plus 0.1 Å, and hollows of different stacking aren't told apart. Wavenumbers are with the slab held still, so by the reduced mass the stretch of a bond to one of its atoms is too low, by up to about half where that atom is much the lighter.", "search": "The learned potential PET-MAD relaxed 112 starts, which were made by docking it at random sites. It then tried 64 changes to the lowest. Another learned potential relaxed 144 more starts. DFT relaxed 5 of the proposed structures.", "known_errors": ["Against 9 binding energies of H, O and small molecules on Ru, Rh and Ir, derived from measurements, the mean absolute error was 0.33 eV (29% of the mean size) in rev-vdW-DF2, 0.49 (43%) in r²SCAN+rVV10, 0.33 (29%) in optB88-vdW and 0.29 (25%) in RPBE. In rev-vdW-DF2, all of them were too strong. RPBE's error is mostly that of NH₃ and two alkanes, which it binds too weakly or not at all. In rev-vdW-DF2, 7 differences between them of over 0.2 eV (0.61 on average) were 25% off, and 100% had the right sign. So rev-vdW-DF2 missed our pass mark (0.2 eV and 25%, with differences under 50% off and 85% right in sign). Trends between faces are barely tested. No measured case had a halogen, a precursor or a large ligand, or was on Mo or a compound.", "In all 26 whole reactions that were checked against tabulated enthalpies (of metal halides, carbonyls and RuO₄), all four methods put the way from the gaseous precursor to the film too far uphill, by a mean 1.6 to 1.9 eV a molecule (47% to 57% of the mean size). Their spread doesn't show this error, and how it's shared among the steps is unknown.", "A random 75 early fragments were searched again, about three times as hard and from another seed. In rev-vdW-DF2 that found a state over 0.1 eV lower (3% of a mean formation energy) in 6 of them, by at most 0.8 eV. The larger ones among them had had about 50 to 65 starts on PET-MAD, where later ones have 112."], "formation_energy_eV": {"reaction": "Al(solid) + 2 CH4(g) → Al(CH3)2* + H2(g)", "rev-vdW-DF2": 0.85, "r²SCAN+rVV10": 0.88, "optB88-vdW": 0.69, "RPBE": 1.46, "range": "0.77 eV, 79% of their mean size (0.19 eV without RPBE)", "signs": "agree"}, "in_rev-vdW-DF2": {"bonded": "Al to 4 Al and 1 Ru; C to 1 Al", "bonds_to_the_slab_Å": {"Al1–Ru(s)": [2.48], "Al1–Al(s)": [2.6, 2.82, 2.82, 2.96], "C2–Al(s)": [2.37]}, "own_bonds_Å": {"Al1–C2": 2.09, "C2–H3": 1.1, "C2–H4": 1.11, "C2–H5": 1.1, "Al1–C6": 1.98, "C6–H7": 1.1, "C6–H8": 1.1, "C6–H9": 1.1}, "bader_charge_e": 0.36, "bader_charges_e": {"Al1": 1.95, "C2": -0.85, "H3": 0.01, "H4": -0.02, "H5": 0.01, "C6": -0.71, "H7": -0.01, "H8": -0.0, "H9": -0.02}, "work_function_eV": {"clean": 3.36, "with_it": 3.35}, "d_band_centre_of_the_bonded_atoms_when_clean_eV": -1.24, "largest_move_of_a_slab_atom_Å": 0.47, "wavenumbers_cm-1": "56 75 82 111 165 184 210 212 272 465 529 587 611 618 673 1176 1204 1373 1387 1394 1395 2896 2915 2943 2979 2984 2990", "poses_and_their_eV_above_it_on_the_structures_mesh": [["Al to 4 Al and 1 Ru; C to 1 Al", 0.0], ["Al to 4 Al and 1 Ru; C to 1 Al (×2)", 0.27]], "structure_Å": "Al1 0.00 0.00 1.68; C2 -0.37 1.87 2.53; H3 -1.23 1.60 3.16; H4 -0.58 2.92 2.23; H5 0.52 1.95 3.17; C6 0.23 -1.16 3.28; H7 1.05 -0.79 3.91; H8 -0.69 -1.15 3.90; H9 0.44 -2.21 3.03; Ru(s) 0.03 -0.17 -0.79; Al(s) -0.41 2.07 0.17; Al(s) 2.28 0.26 0.04; Al(s) -2.21 -0.64 0.04; Al(s) 0.47 -2.41 0.02"}, "run_times": ["a search for a fragment's poses with the learned potential PET-MAD (93 atoms): 496 s on 16 vCPUs (AMD EPYC).", "relaxations with a learned potential, and not DFT (93 atoms): 34 s on one shared H100.", "rev-vdW-DF2 relaxation of a slab, 6 runs (84 to 93 atoms): 28 to 210 s each on 16 vCPUs (AMD EPYC).", "rev-vdW-DF2 single point on a slab, with a search for lower electronic states, 3 runs (84 to 93 atoms): 19 to 353 s each on 16 vCPUs (AMD EPYC).", "r²SCAN+rVV10 single point on a slab, with a search for lower electronic states, 2 runs (84 to 93 atoms): 89 to 158 s each on 16 vCPUs (AMD EPYC).", "optB88-vdW single point on a slab, with a search for lower electronic states, 2 runs (84 to 93 atoms): 42 to 59 s each on 16 vCPUs (AMD EPYC).", "RPBE single point on a slab, with a search for lower electronic states, 2 runs (84 to 93 atoms): 21 to 40 s each on 16 vCPUs (AMD EPYC).", "rev-vdW-DF2 force constants of an adsorbate by finite differences in the DFT code, 2 runs (93 atoms): 477 to 534 s each on 16 vCPUs (AMD EPYC)."]}